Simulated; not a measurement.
{"formula": "NaCrSi2O6", "space_group": "C2/c", "property": "electronic permittivity and Born charges", "method": {"name": "HSE06 perturbation theory, with the ions held, on the structure from r²SCAN+U (U = 1 eV on Cr), in its magnetic order", "program": "dft", "known_error": "In our tests of HSE06 on 15 magnetic insulators, beside four in which it gave no value or didn't finish, the electronic permittivity was typically 6% from the measured one, and no crystal's mean error was much over 10%, except in two compounds of Eu, whose values were 20 and 51% too high."}, "notes": ["The indices and the reflectance, at normal incidence, hold well below the gap and above the vibrations, and the polarisability is by Clausius and Mossotti's relation. A single permittivity is a mean over directions, and the single index and the reflectance follow from the mean electronic permittivity. The principal indices are listed lowest first, and the birefringence is their spread.", "Tensors have x along a and y in the plane of a and b, and a Born tensor is that of the atom at its site's listed position, with a row for each direction of the field. An element's sites are numbered in the structure's order.", "The structure's stability wasn't tested in HSE06.", "The remaining notes are on the crystal's structure and ground state.", "In our tests on oxides, the gap in r²SCAN with a U missed measured ones by 0.5 eV on average, and was about as often too wide as too narrow.", "r²SCAN+U can choose the wrong magnetic order, or give one to a crystal that really has none."], "caution": "The crystal's structure or ground state is in some doubt; see the notes after the results.", "structure": {"cell": {"a": 9.593, "b": 8.714, "c": 5.28, "beta": 107.68}, "sites": [["Na", "4e", 0, 0.2006, 0.25], ["Cr", "4e", 0, 0.5924, 0.25], ["Si", "8f", 0.2072, 0.0916, 0.7648], ["O", "8f", 0.114, 0.4201, 0.1375], ["O", "8f", 0.1393, 0.2589, 0.6944], ["O", "8f", 0.1467, 0.0097, 0.9899]], "relaxed_in": "r²SCAN+U (U = 1 eV on Cr)", "starting_structure": "a measured one from the Crystallography Open Database"}, "values": {"electronic_permittivity": 3.08, "refractive_index": 1.75, "principal_refractive_indices": [1.745, 1.76, 1.76], "birefringence": 0.015, "reflectance_below_the_gap": 0.075, "electronic_polarisability_Å3_per_formula_unit": 10.3, "electronic_permittivity_tensor": [[3.09, 0, 0.02], [0, 3.1, 0], [0.02, 0, 3.05]], "born_charges_e": [{"site": "Na", "mean": 1.11, "tensor": [[1.08, 0, -0.02], [0, 1.13, 0], [0, 0, 1.13]]}, {"site": "Cr", "mean": 3.21, "tensor": [[3.25, 0, -0.08], [0, 3.28, 0], [-0.12, 0, 3.11]]}, {"site": "Si", "mean": 3.52, "tensor": [[3.45, -0.65, 0.13], [-0.37, 3.56, -0.23], [0.15, -0.04, 3.53]]}, {"site": "O1", "mean": -1.9, "tensor": [[-2.19, 0.52, -0.31], [0.52, -1.49, -0.23], [-0.29, -0.21, -2.02]]}, {"site": "O2", "mean": -1.91, "tensor": [[-1.87, 1.03, -0.04], [0.88, -2.55, 0.1], [-0.01, 0.07, -1.31]]}, {"site": "O3", "mean": -1.87, "tensor": [[-1.55, -0.25, 0.27], [-0.21, -1.73, 0.69], [0.21, 0.73, -2.32]]}]}, "measured": ["Measured: refractive index 1.756 (ureyite, at 589 nm, middle principal value)."], "ground_state": {"method": "r²SCAN+U", "program": "dft", "energy_above_hull_meV_per_atom": 0, "magnetic_order": "ferromagnetic", "kind_of_order_is_decided_in_this_method": false}, "notes_on_the_results": {"notes": ["The remaining notes are on the crystal's structure and ground state.", "The magnetic order is undecided, since the lowest states are too close to rank with confidence.", "The gap depends on the order: in r²SCAN+U and on the same k-points, another state, with opposed spins and no net moment, has a gap that is 0.12 eV wider."]}, "run_times": {"this_property": ["HSE06 single point (20 atoms, 12 k-points, spin-polarised): 9 s on 16 vCPUs (AMD EPYC).", "HSE06 DFPT permittivity and Born charges with their ground state (20 atoms, 12 k-points, further k-points of its own for the field's response, spin-polarised): 1.9 min on 16 vCPUs (AMD EPYC).", "Together these used 33 vCPU-minutes."]}}